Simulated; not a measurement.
{"material": "amorphous Ge₄₆Te₅₄", "family": "selector and phase-change alloys", "design": {"base": "Ge", "second": "Te", "second_percent": 54, "third": null, "third_percent": 0, "fourth": null, "fourth_percent": 0}, "nominal_atomic_percent": {"Ge": 46.0, "Te": 54.0}, "method": "One cell of this glass, which learned potentials quenched from the melt and DFT then relaxed. One cell's values scatter about the glass's. The melts were cooled under a load, which was chosen to bring six trial glasses near their measured densities. So fast a quench leaves more disorder than a real glass has, and the composition may really crystallise or unmix. VASP then calculated the cells in r²SCAN+rVV10 at one k-point, without spin. A cell counts as relaxed if no force is over 0.15 eV/Å. A learned potential proposes how the ions follow a strain or a field, and directions in which it slides are pinned. That can leave one cell's modulus a fifth too high. The moduli are Voigt's averages, an upper bound. Neighbours are counted within 0.4 Å of the sum of their covalent radii but not across four-membered rings, and their means are over the atoms. The mean bond length averages each kind of bond's median. The formation energy is from the elements' crystals and molecules, whose runs had their own cutoff and k-meshes, with no correction. The electrons' responses are plain r²SCAN's. The spectrum is of independent electrons on a finer mesh, with the empty bands raised by HSE06's shift. Tauc's line is fitted where α is 100,000 to 400,000 per cm. The index is at 1550 nm, from that spectrum alone. The index leaves out the defects' absorption, below the Tauc gap or under 0.25 eV in r²SCAN. A nearly gapless cell's index can be a fifth from the others'.", "check_against_measurements": {"summary": "Against measurements on chalcogenide films and glasses, this method's mean error, and its root-mean-square error in a change, were: density 3% low and 4% (32 cases, and 1 with no value); Young's modulus 14% low and 20% (32 cases); index 7% high and 11% (18 cases); dielectric constant κ 4% high and 24% (8 cases, and 2 with no value); Tauc gap 22% low and 29% (27 cases). Over amorphous materials of all sorts, they were 1% high and 2% for 50 bond lengths, and 1% high and 13% for 53 coordination numbers. Between like materials the Tauc gap did no better than predicting no change. There were too few cases to judge dielectric constant κ. No formation energy or thermal conductivity was compared.", "properties": {"density": {"bar": "met", "least_change_taken_as_resolved": "10%"}, "Young's modulus": {"bar": "missed, with an error in a change of 20%, against a bar of 13% and 44% for predicting no change", "least_change_taken_as_resolved": "22%"}, "refractive index": {"bar": "missed, with an error in a change of 11%, against a bar of 3.5% and 22% for predicting no change", "least_change_taken_as_resolved": "13%"}, "mean bond length": {"bar": "missed, with an error in a change of 2.7% among films, against a bar of 2% and 22% for predicting no change", "least_change_taken_as_resolved": "4%"}, "mean coordination number": {"bar": "missed, with an error in a change of 13% (15% among films), against a bar of 10% and 69% for predicting no change", "least_change_taken_as_resolved": "17%"}}, "failed": {"Tauc gap, between like materials": "an error in a change of 29%, against a bar of 9% and 24% for predicting no change"}}, "atoms_in_the_cell": {"Ge": 46, "Te": 54}, "density_g_per_cm3": 5.595, "youngs_modulus_gpa": 32.525, "mean_coordination": 2.96, "mean_bond_length_angstrom": 2.748, "formation_energy_ev_per_atom": 0.059, "refractive_index": 5.028, "bulk_modulus_gpa": 23.64, "shear_modulus_gpa": 12.798, "hse06_gap_between_levels_at_gamma_ev": 0.53, "failures": ["It gave no response to a field. Its ε∞ was very uneven or far too large, as a level in the gap can make it, and is left out."], "structure_from_the_learned_potential": {"cubic_cell_side_angstrom": 14.351, "positions_angstrom": {"Ge": [[9.737, 5.361, 1.009], [13.367, 8.072, 10.898], [12.098, 12.911, 3.312], [3.877, 12.098, 5.988], [13.083, 4.716, 11.901], [13.648, 3.136, 0.773], [13.392, 5.409, 3.446], [12.822, 14.141, 7.074], [14.005, 0.946, 12.484], [7.607, 9.586, 7.492], [11.844, 11.729, 12.058], [4.051, 11.458, 12.491], [0.231, 3.39, 6.856], [3.328, 11.209, 2.332], [5.554, 7.344, 0.008], [9.269, 3.884, 13.251], [2.228, 2.25, 5.681], [3.177, 4.514, 2.378], [4.135, 8.064, 6.995], [8.945, 3.347, 9.22], [1.598, 14.216, 4.273], [8.652, 10.641, 13.646], [13.151, 6.988, 7.456], [6.154, 3.231, 1.025], [10.651, 1.032, 0.473], [7.662, 10.905, 11.186], [8.378, 3.182, 4.968], [4.126, 9.542, 9.141], [2.661, 3.239, 9.909], [13.539, 6.504, 1.154], [0.837, 9.54, 12.08], [6.005, 3.485, 11.4], [0.956, 13.15, 12.886], [8.465, 12.04, 2.649], [7.516, 13.91, 7.075], [10.767, 2.22, 4.745], [4.191, 8.921, 12.929], [5.68, 2.971, 7.57], [10.202, 14.198, 10.156], [8.429, 8.501, 2.439], [6.173, 9.357, 3.616], [11.423, 3.217, 8.476], [0.315, 10.646, 5.485], [2.479, 6.392, 6.088], [11.438, 10.487, 8.638], [10.179, 9.637, 5.013]], "Te": [[2.884, 7.798, 10.944], [3.253, 9.725, 5.141], [8.955, 11.985, 9.095], [11.765, 6.461, 13.582], [2.067, 9.018, 0.182], [3.666, 1.539, 11.834], [11.968, 11.646, 5.803], [13.408, 0.46, 0.766], [10.062, 8.358, 7.464], [1.429, 12.907, 6.701], [1.542, 2.781, 13.177], [10.998, 9.387, 11.233], [1.985, 11.747, 10.82], [6.499, 1.375, 5.166], [1.101, 5.558, 8.183], [9.674, 14.344, 2.94], [3.899, 4.346, 5.192], [7.464, 4.676, 2.823], [13.297, 0.719, 4.531], [3.132, 12.995, 0.118], [10.338, 10.375, 1.91], [8.127, 7.688, 14.215], [11.817, 5.873, 9.691], [4.776, 4.94, 9.467], [0.773, 3.403, 3.032], [13.612, 11.343, 13.904], [9.858, 13.133, 12.958], [10.311, 0.817, 7.246], [13.866, 1.935, 8.913], [4.103, 1.987, 1.903], [5.295, 12.378, 8.062], [7.68, 1.795, 13.796], [0.681, 7.414, 4.346], [7.904, 11.477, 5.169], [13.307, 8.843, 2.144], [9.934, 6.839, 3.75], [11.242, 3.343, 2.093], [12.76, 13.043, 10.021], [4.929, 4.886, 13.625], [6.653, 11.792, 0.808], [8.154, 4.779, 7.118], [0.733, 11.793, 2.983], [1.445, 6.283, 14.133], [4.511, 13.242, 3.766], [14.17, 9.268, 8.584], [7.1, 1.385, 9.433], [4.575, 7.51, 2.366], [12.129, 4.31, 5.989], [5.93, 12.878, 11.443], [6.571, 8.706, 10.002], [3.325, 1.422, 7.973], [11.318, 2.6, 12.136], [8.28, 5.167, 11.136], [6.486, 7.625, 5.802]]}}, "structure_relaxed_by_dft": {"cubic_cell_side_angstrom": 14.481, "positions_angstrom": {"Ge": [[9.764, 5.414, 1.139], [13.427, 8.101, 10.994], [12.27, 13.035, 3.335], [3.957, 12.204, 5.954], [13.106, 4.715, 11.978], [13.926, 3.245, 0.792], [13.608, 5.455, 3.52], [12.993, 14.181, 7.043], [13.999, 1.04, 12.519], [7.651, 9.591, 7.567], [11.877, 11.869, 12.221], [4.091, 11.583, 12.649], [0.201, 3.487, 6.852], [3.35, 11.311, 2.288], [5.623, 7.463, 14.469], [9.327, 3.886, 13.462], [2.25, 2.175, 5.819], [3.226, 4.61, 2.495], [4.192, 8.108, 7.083], [9.027, 3.387, 9.236], [1.633, 14.366, 4.213], [8.765, 10.717, 13.747], [13.37, 7.023, 7.609], [6.18, 3.252, 1.078], [10.742, 1.006, 0.581], [7.608, 11.084, 11.364], [8.413, 3.237, 5.056], [4.145, 9.6, 9.237], [2.722, 3.25, 10.034], [13.694, 6.413, 1.105], [0.776, 9.632, 12.18], [6.066, 3.526, 11.523], [0.925, 13.323, 12.949], [8.678, 12.067, 2.649], [7.536, 14.096, 7.21], [10.888, 2.384, 4.739], [4.138, 9.007, 13.05], [5.716, 3.022, 7.691], [10.236, 14.364, 10.23], [8.426, 8.609, 2.4], [6.261, 9.568, 3.646], [11.462, 3.074, 8.356], [0.386, 10.725, 5.451], [2.547, 6.413, 6.124], [11.463, 10.581, 8.738], [10.486, 9.588, 4.951]], "Te": [[2.852, 7.874, 11.026], [3.307, 9.808, 5.221], [8.98, 12.085, 9.275], [11.84, 6.41, 13.702], [1.971, 9.141, 0.163], [3.622, 1.652, 12.069], [12.201, 11.744, 5.792], [13.564, 0.542, 0.746], [10.163, 8.455, 7.533], [1.502, 13.04, 6.653], [1.361, 3.153, 13.058], [11.061, 9.497, 11.312], [2.021, 11.795, 10.967], [6.531, 1.403, 5.262], [1.18, 5.582, 8.266], [9.788, 14.424, 3.051], [3.935, 4.304, 5.28], [7.481, 4.752, 2.898], [13.433, 0.766, 4.54], [3.117, 13.134, 0.105], [10.51, 10.344, 1.896], [8.194, 7.73, 14.299], [11.917, 5.91, 9.736], [4.829, 4.998, 9.619], [0.841, 3.396, 3.081], [13.701, 11.509, 14.036], [9.888, 13.258, 13.161], [10.462, 0.688, 7.331], [13.943, 2.004, 8.892], [4.049, 2.051, 1.91], [5.408, 12.403, 8.035], [7.712, 1.777, 13.989], [0.91, 7.412, 4.251], [8.275, 11.398, 5.182], [13.463, 8.804, 2.045], [9.785, 6.921, 3.884], [11.354, 3.361, 2.158], [12.812, 13.276, 10.272], [5.005, 4.997, 13.757], [6.754, 11.689, 0.908], [8.197, 4.9, 7.224], [0.759, 11.911, 2.951], [1.526, 6.363, 14.252], [4.648, 13.313, 3.715], [14.242, 9.363, 8.709], [7.194, 1.41, 9.518], [4.613, 7.761, 2.301], [12.149, 4.475, 6.042], [5.885, 13.103, 11.606], [6.601, 8.812, 10.162], [3.455, 1.358, 8.12], [11.368, 2.607, 12.277], [8.439, 5.108, 11.227], [6.527, 7.69, 5.84]]}}, "run_times": ["melt and quench on a learned NEP in LAMMPS, and an anneal on PET-MAD-S 1.6, 6 runs (100 atoms): 828 to 1,325 s each on 4 vCPUs (AMD EPYC).", "r²SCAN+rVV10 relaxation in VASP, 5 runs (100 atoms): 402 to 1,744 s each on 16 vCPUs (AMD EPYC).", "r²SCAN response to a field in VASP, with no result, 3 runs: 68 to 81 s each on 16 vCPUs (AMD EPYC).", "r²SCAN+rVV10 elastic constants in VASP, 4 runs (100 atoms): 720 to 1,239 s each on 16 vCPUs (AMD EPYC).", "HSE06 levels in VASP, 4 runs (100 atoms): 169 to 443 s each on 16 vCPUs (AMD EPYC, Intel Xeon).", "r²SCAN optical spectrum in VASP, 4 runs (100 atoms): 321 to 734 s each on 16 vCPUs (AMD EPYC, Intel Xeon).", "r²SCAN response to a field in VASP (100 atoms): 4,900 s on 16 vCPUs (AMD EPYC).", "r²SCAN+rVV10 force constants in VASP (100 atoms): 668 s on 16 vCPUs (AMD EPYC).", "r²SCAN+rVV10 elastic constants in VASP, with no result: 388 s on 16 vCPUs (AMD EPYC)."]}